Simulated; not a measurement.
{"formula": "Cr2Rh6Pd", "space_group": "C2/m", "property": "magnetocrystalline anisotropy and orbital moments", "method": {"name": "r²SCAN with spin–orbit coupling, in the projected form, by second variation, summed by tetrahedra", "program": "dft", "known_error": "On 20 ferromagnetic metals in our tests, given their measured structures and orders, it had the measured easy direction for 16 and the anisotropy constant within a factor of two for 10, but another order can reverse its sign. r²SCAN has no unique form for spins that can tilt. On 60 random magnets with small cells, in the DFT code but with smearing, older PAW data and coarser k-meshes, the spin–orbit part in its multicollinear form, which we trust less, differed from the projected form's by a median of 21%, and had the other sign for 6. In the projected form, second variation came within 10% of self-consistent runs for 56 of the 58 of those that had both."}, "notes": ["The anisotropy field is 2K/M, the magnetic hardness is √(K/μ₀M²), and the bound on the energy product is for a coercivity as large as that field.", "The anisotropy is for 0 K, and includes the dipolar energy. We haven't tested the orbital moments against measurements.", "An element's sites are numbered as they come in the structure.", "The remaining notes are on the crystal's structure and ground state.", "r²SCAN puts the magnetic metals Cr, Fe and Co too low in energy beside many of their compounds, so one that has been made can seem unstable, most of all where that element is among its competing phases.", "r²SCAN can give a metal moments that are too large, or that the real one lacks, and can choose the wrong order."], "structure": {"cell": {"a": 8.506, "b": 3.814, "c": 8.091, "beta": 108.23}, "sites": [["Cr", "4i", 0.3306, 0, 0.7761], ["Rh", "4i", 0, 0, 0.6635], ["Rh", "4i", 0.3308, 0, 0.4419], ["Rh", "4i", 0.3329, 0, 0.1133], ["Pd", "2a", 0, 0, 0]], "relaxed_in": "r²SCAN", "starting_structure": "a calculated one from the Alexandria database"}, "values": {"anisotropy_constant_MJ_per_m3": 0.78, "anisotropy_energy_meV_per_magnetic_atom": 0.3, "easy_axis": "[−0.62 0 1]", "hard_axis": "b", "direction_is_clear_of_the_k_point_error": true, "anisotropy_field_T": 7.8, "magnetic_hardness_parameter": 3.95, "bound_on_the_energy_product_kJ_per_m3": 12, "spin_magnetisation_T": 0.25, "orbital_moments_μB": {"spins along [−0.62 0 1]": {"Cr": 0.008, "Rh1": 0.051, "Rh2": 0.043, "Rh3": 0.054, "Pd": 0.028}, "spins along [1 0 0.84]": {"Cr": 0.017, "Rh1": 0.046, "Rh2": 0.044, "Rh3": 0.064, "Pd": 0.025}}}, "ground_state": {"method": "r²SCAN", "program": "dft", "energy_above_hull_meV_per_atom": 69, "magnetic_order": "ferrimagnetic"}, "notes_on_the_results": {"notes": ["Spin–orbit coupling is added to the collinear state by second variation. In r²SCAN the spin moments within atomic spheres are Cr 2.90, Rh1 −0.56, Rh2 −0.53, Rh3 −0.62, Pd −0.22 μB. The magnetic atoms are taken to be those of Cr.", "The easiest direction is [−0.62 0 1]. Spins along [1 0 0.84] cost 0.303 meV per magnetic atom more, and along b, the hardest, 0.490. The barrier between the first two is K = 0.78 MJ/m³, to within about 0.03 from the k-points and how they are summed.", "In meV per magnetic atom, the energy along [1 0 0.84] less that along [−0.62 0 1] is made of +0.337 from spin–orbit coupling in second variation with smearing, −0.022 from removing the smearing and −0.012 from the dipolar fields between the atoms (without a sample's shape). Half the change in each element's spin–orbit energy is Cr +0.095, Rh +0.154, Pd +0.064. That splits what two elements cause together equally between them, and would add up to the first part if second order were exact.", "Orbital moments are means over a site's atoms, projected on orthogonalised (Löwdin) atomic orbitals, in second variation, and positive where parallel to the atom's spin.", "The dipolar part is summed over the spin density of the run without spin–orbit coupling. It leaves out each atom's field on itself, taking an atom to be all the points that lie nearest to it.", "In its projected form, r²SCAN sees the spin density only along the direction that is being tested, so a tilt of the spins away from that direction has no exchange field.", "The finest k-mesh has 2,400 points. The directions' energies are summed on it by tetrahedra, which have no smearing but converge more slowly with the k-mesh. The density, the spin and orbital moments and the elements' shares have a Gaussian smearing of 0.1 eV. The PAW data and the cutoff, of 528 eV, are the defaults of the DFT code."]}, "run_times": {"this_property": ["r²SCAN single point (9 atoms, 300 k-points, spin-polarised): 38 s on 4 vCPUs (Intel Xeon).", "NumPy and SciPy, dipolar sum over the spin density: 5 s on 4 vCPUs (Intel Xeon).", "r²SCAN single point with force-theorem magnetic anisotropy, continued from the converged state, 2 runs (9 atoms, 300 k-points, spin-polarised): 1.9 min and 7.0 min (2,400-point k-mesh for the non-self-consistent bands) on 4 vCPUs (Intel Xeon).", "Together these used 39 vCPU-minutes."]}}